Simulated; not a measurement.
{"formula": "C7H8OS2", "space_group": "Pca2_1", "property": "effective masses", "method": {"name": "r²SCAN+rVV10 without spin–orbit coupling or phonons, as the bare bands' conductivity masses, averaged over each edge's carriers at 300 K", "program": "The DFT code and BoltzTraP2 26.3.1", "known_error": "We have no test on crystals of molecules or on bands as narrow as its electrons', whose masses depend strongly on the functional, and whose real carriers often hop as small polarons."}, "notes": ["A carrier's mass is the harmonic mean over directions.", "The distance to the next band is the least at one k-point, among the states within 0.1 eV of the edge.", "The remaining notes are on the crystal's structure and ground state.", "In a crystal of molecules, the gap in r²SCAN+rVV10 was typically 35 to 45% narrower than by G₀W₀ in our tests."], "values": {"electron_mass_mₑ": 5.4, "electron_masses_by_direction_mₑ": {"along c": 2.2, "along b": 13, "along a": 41}, "electron_density_of_states_mass_mₑ": 7.8, "effective_density_of_conduction_states_at_300_K_per_cm3": 5.4e+20, "conduction_bottom_at": "Γ", "distance_to_the_next_conduction_band_eV": 0.0, "hole_mass_mₑ": 2.8, "hole_masses_by_direction_mₑ": {"along c": 1.5, "along b": 3.0, "along a": 24}, "hole_density_of_states_mass_mₑ": 3.6, "effective_density_of_valence_states_at_300_K_per_cm3": 1.7e+20, "valence_top_at": "Γ", "distance_to_the_next_valence_band_eV": 0.0}, "structure": {"cell": {"a": 10.803, "b": 6.407, "c": 10.273}, "sites": [["C", "4a", 0.0429, 0.2182, 0], ["C", "4a", 0.0633, 0.2375, 0.1465], ["C", "4a", 0.1062, 0.3824, 0.9209], ["C", "4a", 0.1864, 0.1426, 0.1839], ["C", "4a", 0.185, 0.363, 0.5264], ["C", "4a", 0.1983, 0.2327, 0.6283], ["C", "4a", 0.224, 0.4454, 0.9367], ["H", "4a", -0.0104, 0.1559, 0.1987], ["H", "4a", 0.0558, 0.7849, 0.4773], ["H", "4a", 0.0516, 0.452, 0.8438], ["H", "4a", 0.0611, 0.4022, 0.1746], ["H", "4a", 0.0902, 0.4097, 0.5062], ["H", "4a", 0.1138, 0.187, 0.6779], ["H", "4a", 0.1953, 0.1276, 0.2898], ["H", "4a", 0.2588, 0.5626, 0.8693], ["O", "4a", 0.0949, 0.7551, 0.2161], ["S", "4a", 0.1012, 0.9568, 0.9513], ["S", "4a", 0.1845, 0.867, 0.1308]], "relaxed_in": "r²SCAN+rVV10", "starting_structure": "a measured one from the Crystallography Open Database"}, "ground_state": {"method": "r²SCAN+rVV10", "program": "dft", "energy_above_hull_meV_per_atom": 221, "magnetic_order": "none"}, "notes_on_the_results": {"notes": ["The remaining notes are on the crystal's structure and ground state.", "Its volume ends 6% smaller than in the measured structure from which it began. The calculation leaves out thermal and zero-point expansion."]}, "run_times": {"this_property": ["r²SCAN+rVV10 single point with band energies, 7 runs (72 atoms, 16 k-points): from 18 s (bands at 1 k-point) to 3.0 min (bands at 320 k-points) on 16 vCPUs, summing to 8.5 min.", "BoltzTraP2, band interpolation and Boltzmann transport (72 atoms, 8 bands, 378 irreducible k-points): 8 s on 4 vCPUs (AMD EPYC).", "Together these used 2.3 vCPU-hours."]}}